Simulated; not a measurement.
{"formula": "Bi4MnS7", "space_group": "C2/m", "property": "magnetic ground state among collinear orders", "method": {"name": "r²SCAN", "program": "dft", "known_error": "On insulators without a U in our tests, it told rightly whether a magnet has a net moment or is an antiferromagnet in 124 of 135, missed measured ordered moments by 0.4 μB on average, and gave an order to 9 of 22 that really have none."}, "notes": ["The moments are spins alone, and a site's is that within a sphere whose radius is about 0.4 of its atom's shortest bond.", "The values with spin–orbit coupling rest on a further run, with no atom moved and the spins started along c. All the others leave it out.", "The ground state's two gaps alone don't show whether spin–orbit coupling has inverted the bands.", "Without spin–orbit coupling, the gap in r²SCAN of a compound of Pb, Bi or Po can be far wider than the real one, as it is in PbTe and Bi₂Te₃.", "With spin–orbit coupling a gap in r²SCAN is usually too narrow, unless the bands are inverted, so it needn't be nearer the real one than the gap without."], "caution": "Some of these results are doubtful; see the notes after them.", "structure": {"cell": {"a": 12.922, "b": 3.978, "c": 11.991, "beta": 104.76}, "sites": [["Bi", "4i", 0.1204, 0, 0.4257], ["Bi", "4i", 0.3198, 0, 0.1595], ["Mn", "2a", 0, 0, 0], ["S", "2d", 0, 0.5, 0.5], ["S", "4i", 0.0317, 0, 0.8051], ["S", "4i", 0.2566, 0, 0.6403], ["S", "4i", 0.3516, 0, 0.9524]], "relaxed_in": "r²SCAN", "starting_structure": "a measured one from the Crystallography Open Database"}, "values": {"magnetic_order": "antiferromagnetic", "kind_of_order_is_decided_in_this_method": true, "net_moment_μB_per_formula_unit": 0.0, "site_moments_μB": {"Mn": [4.3, -4.3]}, "with_spin_orbit": {"sizes_of_spin_moments_μB": {"Mn": 4.29}}, "without_it_on_the_same_k_points": {"sizes_of_spin_moments_μB": {"Mn": 4.3}}, "list_of_orders": [{"order": "the ground state's order (spins opposed in all of the Mn–Mn pairs at 3.98 Å, half at 6.76 Å and all at 11.99 Å)", "energy_meV_per_magnetic_atom": -12.5}, {"order": "spins opposed in all of the Mn–Mn pairs at 3.98 Å, half at 6.76 Å and none at 11.99 Å", "energy_meV_per_magnetic_atom": -12.4}, {"order": "spins opposed in none of the Mn–Mn pairs at 3.98 Å, all at 6.76 Å and none at 11.99 Å", "energy_meV_per_magnetic_atom": -11.8}, {"order": "spins opposed in none of the Mn–Mn pairs at 3.98 Å, all at 6.76 Å and all at 11.99 Å", "energy_meV_per_magnetic_atom": -11.4}, {"order": "parallel spins", "energy_meV_per_magnetic_atom": 0}]}, "ground_state": {"method": "r²SCAN", "program": "dft", "energy_above_hull_meV_per_atom": 7}, "notes_on_the_results": {"notes": ["By their coarse meshes of k-points, the list's energies can be several meV off.", "Spins are opposed in all of the Mn–Mn pairs at 3.98 Å. The spins form alternating (1 1 −1) layers, 3.7 Å apart.", "This is the lowest state found from six collinear starts. The list's distances and energies, per Mn, are from rougher runs with fewer k-points, on the structure relaxed from parallel spins. With the full k-points, and relaxed only where that promised a gain, this state lies 12.4 meV per Mn below parallel spins. The list leaves out further states, from −0.1 up.", "By our own fit to the orders' energies, the couplings compete. So a non-collinear order, which this search leaves out, may be lower."]}}